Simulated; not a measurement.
{"formula": "BaSrAg2Te2F2", "space_group": "P4mm", "property": "point defect", "of": {"defect": "Te vacancy", "site": ["Te", "1a", 0, 0, 0.8091]}, "method": {"name": "HSE06 supercell at one k-point, with the atoms held where r²SCAN left them after a search in PBEsol, and corrected for its size", "program": "VASP 6.6.1, with our DFT code for the band gap and the permittivities, and pydefect 0.10.1 for the correction", "known_error": "Seven anion vacancies' levels were 0.5 eV from measured ones on average."}, "notes": ["Only the nearest neighbours are listed, so longer bonds may be left out.", "The remaining notes are on the crystal's structure and ground state.", "r²SCAN puts Cu's and Ag's filled d levels too high, so such a compound's gap is typically 0.6 to 1.1 eV too narrow, and can close.", "With spin–orbit coupling a gap in r²SCAN is usually too narrow, so it needn't be nearer the real one than the gap without."], "structure": {"cell": {"a": 4.439, "c": 9.715}, "sites": [["Ag", "2c", 0.5, 0, 0], ["Ba", "1a", 0, 0, 0.3634], ["Sr", "1b", 0.5, 0.5, 0.6436], ["Te", "1a", 0, 0, 0.8091], ["Te", "1b", 0.5, 0.5, 0.1925], ["F", "2c", 0.5, 0, 0.5159]], "relaxed_in": "r²SCAN", "starting_structure": "a calculated one from the Open Quantum Materials Database"}, "values": {"host_band_gap_eV": 2.29, "stable_charges": [2, 0, -1], "further_charges_may_be_stable": true, "transition_levels": [{"charges": "+2/0", "above_valence_band_eV": 0.65, "below_conduction_band_eV": 1.63}, {"charges": "0/-1", "above_valence_band_eV": 2.05, "below_conduction_band_eV": 0.23}]}, "ground_state": {"method": "r²SCAN", "program": "our DFT code", "energy_above_hull_meV_per_atom": 7, "magnetic_order": "none"}, "notes_on_the_results": {"notes": ["Charges from +2 to −4 were calculated, in a supercell of 48 atoms whose images lie 9.9 Å apart. There, at one mean-value k-point, away from Γ, VASP relaxed 21 defect structures with PBEsol, and then, with r²SCAN, the best at each charge that the defect held. A relaxation stops, often at its first step in the second functional, once it is predicted to gain under 4 meV more in the first or 8 meV in the second, and that gain is counted. One that runs out of steps may have up to 50 meV left. The size correction (after Kumagai and Oba) uses a static permittivity of 13.2 to 13.9 by axis. Of two sites it is on the one that is lowest at a charge of +2, by 0.25 eV in PBEsol. Its other charges were started only there, and on another site its levels may differ.", "VASP then ran HSE06 on six of the defect's structures and on the perfect cell, with the atoms held. Those are the states that were stable in r²SCAN or might become so, and the hybrid hasn't tested any other charge. The valence-band top is the perfect cell's highest level, moved by r²SCAN's step from its k-point to the true top, and the gap of 2.3 eV is HSE06's by our DFT code. These values leave out spin–orbit coupling, which narrows the ground state's gap by 0.20 eV.", "As the Fermi level rises through the gap, the defect's charge goes from +2 to 0, then −1. (+2/0) lies 0.65 eV above the valence-band top and 1.63 eV below the conduction-band bottom. It takes more than one electron at once, but there the charge +1 lies 0.05 eV higher, so near that a negative U isn't shown. (0/−1) lies 2.05 eV above the valence-band top and 0.23 eV below the conduction-band bottom.", "Counting from the valence-band top, the study from r²SCAN's energies, in the same gap, has (+2/0) at 0.54 eV; (0/−1) at 1.99 eV; (−1/−2) at 2.15 eV.", "At a charge of +2, its 4 nearest Ag (at first 2.89 Å away) move about 0.55 Å outwards, and its 4 nearest Sr (at first 3.53 Å away) move about 0.1 Å outwards. At a charge of 0, its 4 nearest Ag (at first 2.89 Å away) move by up to 0.1 Å outwards and 0.9 Å inwards, and its 4 nearest Sr (at first 3.53 Å away) move about 0.05 Å outwards. At a charge of −1, with one unpaired electron and 58% of the atoms' spin on four Ag, one Ag atom nearby moves 1.3 Å towards the site, and then has 3 Ag at 2.76 Å, 1 Te at 2.94 Å and 2 Sr at 3.44 Å, while one other Ag atom moves 1.3 Å towards the site."]}, "run_times": {"this_property": ["Our DFT code, r²SCAN single point (8 atoms, 75 k-points): 8 s on 4 vCPUs (AMD EPYC).", "Our DFT code, HSE06 single point with band energies (8 atoms, 75 k-points, bands at 1 k-point): 39 s on 16 vCPUs (AMD EPYC).", "Our DFT code, r²SCAN single point with band energies (8 atoms, 147 k-points, bands at 4 k-points): 11 s on 4 vCPUs (AMD EPYC).", "Our DFT code, r²SCAN DFPT Γ-point phonons, permittivity and Born charges with their ground state (8 atoms, 72 k-points, 200-point k-mesh for the density and further k-points of its own for the field's response): 34 s on 16 vCPUs (AMD EPYC).", "pydefect, finite-size charge corrections, 29 runs: 2 to 3 s each on 4 vCPUs, summing to 68 s.", "Its runs, timed or not, include those on the perfect crystal, and the semilocal search for the defect's structures."]}}